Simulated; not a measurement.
{"series": "Core levels of the products of the adsorption of ClF3 on H-ended Si", "what_changes": "the face", "about": "These values are gathered from the members' own records, and the series may have further members that aren't given here. A pair of members is compared in the methods that have both. The methods disagree on it if two put it in opposite orders, each by more than any stated margin, and it's otherwise too close to tell if one is within that margin. Signs are counted likewise. A percentage is null where the mean size is within the margin. Agreement between methods doesn't show that they're right.", "quantities": [{"quantity": "Cl 2p3/2 binding energy from the clean face's vacuum level, in eV", "methods_and_checks": ["Plane-wave PAW DFT in VASP 6.6.1, as the difference of total energies with and without a core hole, corrected on a surface for the hole's periodic images. Each functional takes the same structure, which r²SCAN+rVV10 in our DFT code relaxed, mostly from a learned potential's proposal. Each element's binding energies are tied to one measured line, so the functionals' agreement on their size shows little, and it's their changes between members that test them. The runs have a frozen core, and on our test molecules r²SCAN's 2p shifts of Al, Si, P and S were on average 6 to 7% larger than all-electron PySCF's, by up to 0.6 eV, and some metals' were off by as large a share or more. A small shift whose initial- and final-state parts nearly cancel can be off by a larger one. A member with unlike atoms of an element gives the sort that its note names. Unless the quantity names an element, that atom can be of another element from one member to the next, as the one that binds comes first. Outside metals each face has its own zero, its vacuum level, so a change of binding energy between faces includes that of their potentials, and spectra wouldn't show it as it stands. Members can differ in their site and coverage, and their own records have the known errors."], "members": [{"member": "Si(100)-(2×1), with one H on each dimer atom", "note": "2p3/2 of Cl, bonded to Si of the surface", "r²SCAN": 203.82, "HSE06": 203.76, "PBEsol": 203.79}, {"member": "Si(110), with one H on each top Si atom", "note": "2p3/2 of Cl, bonded to Si of the surface", "r²SCAN": 203.72, "HSE06": 203.67, "PBEsol": 203.68}, {"member": "Si(111), with one H on each top Si atom", "note": "2p3/2 of Cl in ClF (which has no bond to the surface), bonded to F; its own record has a doubt. Its energy was slow to settle, probably as electrons drifted into a level that the hole pulls down, so every functional's value may include some or all of that transfer.", "r²SCAN": 204.24, "HSE06": 204.8, "PBEsol": 204.23}], "agreement": {"margin": 0.1, "all methods": {"on_each_member's_sign": {"agree": 3, "disagree": 0}, "on_each_pair's_order": {"agree": 2, "disagree": 0, "too_close_to_tell": 1}}, "HSE06 against r²SCAN": {"on_each_member's_sign": {"agree": 3, "disagree": 0}, "on_each_pair's_order": {"agree": 2, "disagree": 0, "too_close_to_tell": 1}, "mean_difference": 0.15, "mean_absolute_difference_as_percent_of_the_mean_size": 0.1, "mean_absolute_difference_in_changes_between_members_as_percent_of_their_mean_size": 119.2}, "PBEsol against r²SCAN": {"on_each_member's_sign": {"agree": 3, "disagree": 0}, "on_each_pair's_order": {"agree": 2, "disagree": 0, "too_close_to_tell": 1}, "mean_difference": -0.0267, "mean_absolute_difference_as_percent_of_the_mean_size": 0.0, "mean_absolute_difference_in_changes_between_members_as_percent_of_their_mean_size": 5.8}}}, {"quantity": "shift from free ClF3's Cl bonded to 3 F, in eV", "methods_and_checks": ["Plane-wave PAW DFT in VASP 6.6.1, as the difference of total energies with and without a core hole, corrected on a surface for the hole's periodic images. Each functional takes the same structure, which r²SCAN+rVV10 in our DFT code relaxed, mostly from a learned potential's proposal. Each element's binding energies are tied to one measured line, so the functionals' agreement on their size shows little, and it's their changes between members that test them. The runs have a frozen core, and on our test molecules r²SCAN's 2p shifts of Al, Si, P and S were on average 6 to 7% larger than all-electron PySCF's, by up to 0.6 eV, and some metals' were off by as large a share or more. A small shift whose initial- and final-state parts nearly cancel can be off by a larger one. A member with unlike atoms of an element gives the sort that its note names. Unless the quantity names an element, that atom can be of another element from one member to the next, as the one that binds comes first. Outside metals each face has its own zero, its vacuum level, so a change of binding energy between faces includes that of their potentials, and spectra wouldn't show it as it stands. Members can differ in their site and coverage, and their own records have the known errors."], "members": [{"member": "Si(100)-(2×1), with one H on each dimer atom", "note": "2p3/2 of Cl, bonded to Si of the surface; counted from free ClF3's Cl bonded to 3 F", "r²SCAN": -8.96, "HSE06": -9.36, "PBEsol": -8.79}, {"member": "Si(110), with one H on each top Si atom", "note": "2p3/2 of Cl, bonded to Si of the surface; counted from free ClF3's Cl bonded to 3 F", "r²SCAN": -9.07, "HSE06": -9.45, "PBEsol": -8.9}, {"member": "Si(111), with one H on each top Si atom", "note": "2p3/2 of Cl in ClF (which has no bond to the surface), bonded to F; counted from free ClF3's Cl bonded to 3 F; its own record has a doubt. Its energy was slow to settle, probably as electrons drifted into a level that the hole pulls down, so every functional's value may include some or all of that transfer.", "r²SCAN": -8.55, "HSE06": -8.31, "PBEsol": -8.35}], "agreement": {"margin": 0.1, "all methods": {"on_each_member's_sign": {"agree": 3, "disagree": 0}, "on_each_pair's_order": {"agree": 2, "disagree": 0, "too_close_to_tell": 1}}, "HSE06 against r²SCAN": {"on_each_member's_sign": {"agree": 3, "disagree": 0}, "on_each_pair's_order": {"agree": 2, "disagree": 0, "too_close_to_tell": 1}, "mean_difference": -0.18, "mean_absolute_difference_as_percent_of_the_mean_size": 3.8, "mean_absolute_difference_in_changes_between_members_as_percent_of_their_mean_size": 123.1}, "PBEsol against r²SCAN": {"on_each_member's_sign": {"agree": 3, "disagree": 0}, "on_each_pair's_order": {"agree": 3, "disagree": 0}, "mean_difference": 0.18, "mean_absolute_difference_as_percent_of_the_mean_size": 2.0, "mean_absolute_difference_in_changes_between_members_as_percent_of_their_mean_size": 5.8}}}, {"quantity": "F 1s binding energy from the clean face's vacuum level, in eV", "methods_and_checks": ["Plane-wave PAW DFT in VASP 6.6.1, as the difference of total energies with and without a core hole, corrected on a surface for the hole's periodic images. Each functional takes the same structure, which r²SCAN+rVV10 in our DFT code relaxed, mostly from a learned potential's proposal. Each element's binding energies are tied to one measured line, so the functionals' agreement on their size shows little, and it's their changes between members that test them. The runs have a frozen core, and on our test molecules r²SCAN's 2p shifts of Al, Si, P and S were on average 6 to 7% larger than all-electron PySCF's, by up to 0.6 eV, and some metals' were off by as large a share or more. A small shift whose initial- and final-state parts nearly cancel can be off by a larger one. A member with unlike atoms of an element gives the sort that its note names. Unless the quantity names an element, that atom can be of another element from one member to the next, as the one that binds comes first. Outside metals each face has its own zero, its vacuum level, so a change of binding energy between faces includes that of their potentials, and spectra wouldn't show it as it stands. Members can differ in their site and coverage, and their own records have the known errors."], "members": [{"member": "Si(100)-(2×1), with one H on each dimer atom", "note": "1s of F, bonded to Si of the surface", "r²SCAN": 690.72, "HSE06": 690.59, "PBEsol": 690.61}, {"member": "Si(110), with one H on each top Si atom", "note": "1s of F, bonded to Si of the surface", "r²SCAN": 691.23, "HSE06": 691.15, "PBEsol": 691.16}, {"member": "Si(111), with one H on each top Si atom", "note": "1s of F, bonded to Si of the surface", "r²SCAN": 690.12, "HSE06": 690.01, "PBEsol": 690.06}], "agreement": {"margin": 0.1, "all methods": {"on_each_member's_sign": {"agree": 3, "disagree": 0}, "on_each_pair's_order": {"agree": 3, "disagree": 0}}, "HSE06 against r²SCAN": {"on_each_member's_sign": {"agree": 3, "disagree": 0}, "on_each_pair's_order": {"agree": 3, "disagree": 0}, "mean_difference": -0.107, "mean_absolute_difference_as_percent_of_the_mean_size": 0.0, "mean_absolute_difference_in_changes_between_members_as_percent_of_their_mean_size": 4.5}, "PBEsol against r²SCAN": {"on_each_member's_sign": {"agree": 3, "disagree": 0}, "on_each_pair's_order": {"agree": 3, "disagree": 0}, "mean_difference": -0.08, "mean_absolute_difference_as_percent_of_the_mean_size": 0.0, "mean_absolute_difference_in_changes_between_members_as_percent_of_their_mean_size": 4.5}}}, {"quantity": "shift from free ClF3's F bonded to Cl, in eV", "methods_and_checks": ["Plane-wave PAW DFT in VASP 6.6.1, as the difference of total energies with and without a core hole, corrected on a surface for the hole's periodic images. Each functional takes the same structure, which r²SCAN+rVV10 in our DFT code relaxed, mostly from a learned potential's proposal. Each element's binding energies are tied to one measured line, so the functionals' agreement on their size shows little, and it's their changes between members that test them. The runs have a frozen core, and on our test molecules r²SCAN's 2p shifts of Al, Si, P and S were on average 6 to 7% larger than all-electron PySCF's, by up to 0.6 eV, and some metals' were off by as large a share or more. A small shift whose initial- and final-state parts nearly cancel can be off by a larger one. A member with unlike atoms of an element gives the sort that its note names. Unless the quantity names an element, that atom can be of another element from one member to the next, as the one that binds comes first. Outside metals each face has its own zero, its vacuum level, so a change of binding energy between faces includes that of their potentials, and spectra wouldn't show it as it stands. Members can differ in their site and coverage, and their own records have the known errors."], "members": [{"member": "Si(100)-(2×1), with one H on each dimer atom", "note": "1s of F, bonded to Si of the surface; counted from free ClF3's F bonded to Cl (the mean of 3 such atoms, at 693.16 eV in r²SCAN, which lie from 692.35 to 694.77)", "r²SCAN": -2.44, "HSE06": -2.52, "PBEsol": -2.56}, {"member": "Si(110), with one H on each top Si atom", "note": "1s of F, bonded to Si of the surface; counted from free ClF3's F bonded to Cl (the mean of 3 such atoms, at 693.16 eV in r²SCAN, which lie from 692.35 to 694.77)", "r²SCAN": -1.93, "HSE06": -1.96, "PBEsol": -2.01}, {"member": "Si(111), with one H on each top Si atom", "note": "1s of F, bonded to Si of the surface; counted from free ClF3's F bonded to Cl (the mean of 3 such atoms, at 693.16 eV in r²SCAN, which lie from 692.35 to 694.77)", "r²SCAN": -3.04, "HSE06": -3.1, "PBEsol": -3.12}], "agreement": {"margin": 0.1, "all methods": {"on_each_member's_sign": {"agree": 3, "disagree": 0}, "on_each_pair's_order": {"agree": 3, "disagree": 0}}, "HSE06 against r²SCAN": {"on_each_member's_sign": {"agree": 3, "disagree": 0}, "on_each_pair's_order": {"agree": 3, "disagree": 0}, "mean_difference": -0.0567, "mean_absolute_difference_as_percent_of_the_mean_size": 2.3, "mean_absolute_difference_in_changes_between_members_as_percent_of_their_mean_size": 4.5}, "PBEsol against r²SCAN": {"on_each_member's_sign": {"agree": 3, "disagree": 0}, "on_each_pair's_order": {"agree": 3, "disagree": 0}, "mean_difference": -0.0933, "mean_absolute_difference_as_percent_of_the_mean_size": 3.8, "mean_absolute_difference_in_changes_between_members_as_percent_of_their_mean_size": 3.6}}}, {"quantity": "shift from the substrate's own line, of a surface atom that the species has changed, in eV", "methods_and_checks": ["Plane-wave PAW DFT in VASP 6.6.1, as the difference of total energies with and without a core hole, corrected on a surface for the hole's periodic images. Each functional takes the same structure, which r²SCAN+rVV10 in our DFT code relaxed, mostly from a learned potential's proposal. Each element's binding energies are tied to one measured line, so the functionals' agreement on their size shows little, and it's their changes between members that test them. The runs have a frozen core, and on our test molecules r²SCAN's 2p shifts of Al, Si, P and S were on average 6 to 7% larger than all-electron PySCF's, by up to 0.6 eV, and some metals' were off by as large a share or more. A small shift whose initial- and final-state parts nearly cancel can be off by a larger one. A member with unlike atoms of an element gives the sort that its note names. Unless the quantity names an element, that atom can be of another element from one member to the next, as the one that binds comes first. Outside metals each face has its own zero, its vacuum level, so a change of binding energy between faces includes that of their potentials, and spectra wouldn't show it as it stands. Members can differ in their site and coverage, and their own records have the known errors."], "members": [{"member": "Si(100)-(2×1), with one H on each dimer atom", "note": "2p3/2 of surface Si bonded to H and Si, and to 2 F of the species", "r²SCAN": 2.55, "HSE06": 2.53, "PBEsol": 2.27}, {"member": "Si(110), with one H on each top Si atom", "note": "2p3/2 of surface Si bonded to Si, and to 3 F of the species", "r²SCAN": 3.62, "HSE06": 3.62, "PBEsol": 3.28}, {"member": "Si(111), with one H on each top Si atom", "note": "2p3/2 of surface Si bonded to 3 Si, and to F of the species", "r²SCAN": 1.06, "HSE06": 1.07, "PBEsol": 0.95}], "agreement": {"margin": 0.1, "all methods": {"on_each_member's_sign": {"agree": 3, "disagree": 0}, "on_each_pair's_order": {"agree": 3, "disagree": 0}}, "HSE06 against r²SCAN": {"on_each_member's_sign": {"agree": 3, "disagree": 0}, "on_each_pair's_order": {"agree": 3, "disagree": 0}, "mean_difference": -0.00333, "mean_absolute_difference_as_percent_of_the_mean_size": 0.4, "mean_absolute_difference_in_changes_between_members_as_percent_of_their_mean_size": 1.2}, "PBEsol against r²SCAN": {"on_each_member's_sign": {"agree": 3, "disagree": 0}, "on_each_pair's_order": {"agree": 3, "disagree": 0}, "mean_difference": -0.243, "mean_absolute_difference_as_percent_of_the_mean_size": 10.1, "mean_absolute_difference_in_changes_between_members_as_percent_of_their_mean_size": 9.0}}}]}